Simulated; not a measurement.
{"material": "amorphous Zr₀.₇Nb₀.₃O₁.₃₁N₀.₅₆ on GaN", "family": "amorphous insulators on GaN and silicon carbide", "design": {"channel": "GaN", "host": "Zr", "guest": "Nb", "share": 0.3, "nitrogen": 0.3}, "what": "one periodic stack of amorphous Zr₀.₇Nb₀.₃O₁.₃₁N₀.₅₆ and GaN(0001), with two interfaces", "formula": "Ga120Nb11Zr26H18N143O54", "method": "Quenched from the melt with the learned potential PET-MAD, and partly relaxed in r²SCAN with the channel's inner planes held. The barriers use this stack's line-up, HSE06 edges for the channel, and dielectric-dependent PBE0 edges for the vibrating glass. The channel is two mirrored halves, whose backs are capped with hydrogen and face each other across a gap.", "check_against_measurements": {"summary": "Barriers for holes were compared with 18 photoemission values from three groups, mostly of simple oxides on GaN. A change of insulator within one group's values was 0.63 eV off, against 1.03 eV for predicting no change, but among the metal oxides alone it was hardly better than predicting no change. Barriers for electrons failed the same check (1.6 eV off, no better than no change), and oxynitrides, the interface's own dipole and the other properties are unchecked.", "properties": {"barrier for holes": {"bar": "missed, with an error in a change of 0.63 eV, where 0.5 was allowed and predicting no change gives 1.03", "least_change_taken_as_resolved": "0.65 eV"}}, "failed": {"barrier for electrons": "an error in a change of 1.63 eV, against a bar of 0.50 and 1.60 for predicting no change"}}, "known_limit": "Against 12 measured cases on GaN and SiC, ten of this method's conduction edges were within about 0.8 eV, as often high as low. MgO's was about 3 eV too low, and that of an oxide of Al and Ti 1.5 eV too high. So a change in the barrier for electrons between insulators was no better than predicting none.", "caveats": ["By our own rule, a cell is partly crystallised if its cations' strongest Bragg peak is over half a perfect crystal's. Glassy ones have 0.15 to 0.4 of it, and some lie between.", "The hybrid's gaps of these glasses can miss those of real films by about 2 eV either way. Silica's is 9.9 eV against a measured 8.9 (Afanas'ev and Stesmans, 2000), and MgO's barriers on GaN are 2.3 eV for holes and 0.1 for electrons, against a measured 1.2 and 2.8 (Supardan and colleagues, 2019)."], "against_photoemission": "This very pair wasn't compared. In the check's ZrO₂ on GaN, the insulator's conduction edge over the channel's valence edge is 0.32 eV below one group's measured value, and the barrier for holes is 0.75 eV above one group's measured value. Nitrogen moves the valence edge, and this design may miss by another amount.", "quench_ps": 13.8, "partly_crystallised": false, "strongest_bragg_peak_of_the_cations": 0.249, "barriers_ev": {"electrons": 0.215, "holes": 0.047}, "r2scan_gap_at_one_k_point_ev": 1.505, "largest_force_left_ev_angstrom": 0.064, "structure_from_learned_potential": {"lattice_angstrom": [[9.567, 5.524, 0.0], [-9.567, 5.524, 0.0], [0.0, 0.0, 44.558]], "sites_fractional": [["Ga", 0.9991, 0.4988, 0.629], ["Ga", 0.1683, 0.8318, 0.6306], ["Ga", 0.0022, 0.0021, 0.6299], ["Ga", 0.1675, 0.3301, 0.6303], ["Ga", 0.331, 0.6655, 0.6303], ["Ga", 0.3322, 0.1638, 0.6298], ["Ga", 0.4972, 0.4976, 0.6278], ["Ga", 0.6669, 0.8337, 0.6298], ["Ga", 0.4975, 0.9973, 0.6283], ["Ga", 0.6672, 0.3315, 0.628], ["Ga", 0.8331, 0.665, 0.6281], ["Ga", 0.8339, 0.1652, 0.6291], ["N", 0.167, 0.6658, 0.615], ["N", 0.332, 0.9982, 0.6145], ["N", 0.1674, 0.1657, 0.6148], ["N", 0.3318, 0.5, 0.6157], ["N", 0.4985, 0.83, 0.6156], ["N", 0.4984, 0.3309, 0.6151], ["N", 0.6652, 0.6662, 0.6153], ["N", 0.8338, 0.9983, 0.6153], ["N", 0.6665, 0.1647, 0.6145], ["N", 0.8333, 0.4987, 0.6143], ["N", 0.0008, 0.8333, 0.6166], ["N", 0.0015, 0.3319, 0.616], ["Ga", 0.1672, 0.667, 0.5714], ["Ga", 0.333, 0.9998, 0.5712], ["Ga", 0.1669, 0.1666, 0.5714], ["Ga", 0.3326, 0.5001, 0.5715], ["Ga", 0.4996, 0.8326, 0.5715], ["Ga", 0.4994, 0.3324, 0.5711], ["Ga", 0.6665, 0.667, 0.5712], ["Ga", 0.8335, 0.9998, 0.5714], ["Ga", 0.6667, 0.1663, 0.571], ["Ga", 0.8336, 0.4998, 0.5708], ["Ga", 0.0009, 0.8339, 0.5718], ["Ga", 0.0005, 0.3331, 0.5717], ["N", 0.0, 0.5, 0.557], ["N", 0.1667, 0.8333, 0.557], ["N", 0.0, 0.0, 0.557], ["N", 0.1667, 0.3333, 0.557], ["N", 0.3333, 0.6667, 0.557], ["N", 0.3333, 0.1667, 0.557], ["N", 0.5, 0.5, 0.557], ["N", 0.6667, 0.8333, 0.557], ["N", 0.5, 0.0, 0.557], ["N", 0.6667, 0.3333, 0.557], ["N", 0.8333, 0.6667, 0.557], ["N", 0.8333, 0.1667, 0.557], ["Ga", 0.0, 0.5, 0.5131], ["Ga", 0.1667, 0.8333, 0.5131], ["Ga", 0.0, 0.0, 0.5131], ["Ga", 0.1667, 0.3333, 0.5131], ["Ga", 0.3333, 0.6667, 0.5131], ["Ga", 0.3333, 0.1667, 0.5131], ["Ga", 0.5, 0.5, 0.5131], ["Ga", 0.6667, 0.8333, 0.5131], ["Ga", 0.5, 0.0, 0.5131], ["Ga", 0.6667, 0.3333, 0.5131], ["Ga", 0.8333, 0.6667, 0.5131], ["Ga", 0.8333, 0.1667, 0.5131], ["N", 0.1667, 0.6667, 0.4987], ["N", 0.3333, 1.0, 0.4987], ["N", 0.1667, 0.1667, 0.4987], ["N", 0.3333, 0.5, 0.4987], ["N", 0.5, 0.8333, 0.4987], ["N", 0.5, 0.3333, 0.4987], ["N", 0.6667, 0.6667, 0.4987], ["N", 0.8333, 1.0, 0.4987], ["N", 0.6667, 0.1667, 0.4987], ["N", 0.8333, 0.5, 0.4987], ["N", 0.0, 0.8333, 0.4987], ["N", 1.0, 0.3333, 0.4987], ["Ga", 0.1667, 0.6667, 0.4548], ["Ga", 0.3333, 1.0, 0.4548], ["Ga", 0.1667, 0.1667, 0.4548], ["Ga", 0.3333, 0.5, 0.4548], ["Ga", 0.5, 0.8333, 0.4548], ["Ga", 0.5, 0.3333, 0.4548], ["Ga", 0.6667, 0.6667, 0.4548], ["Ga", 0.8333, 1.0, 0.4548], ["Ga", 0.6667, 0.1667, 0.4548], ["Ga", 0.8333, 0.5, 0.4548], ["Ga", 0.0, 0.8333, 0.4548], ["Ga", 1.0, 0.3333, 0.4548], ["N", 0.0, 0.5, 0.4405], ["N", 0.1667, 0.8333, 0.4405], ["N", 0.0, 0.0, 0.4405], ["N", 0.1667, 0.3333, 0.4405], ["N", 0.3333, 0.6667, 0.4405], ["N", 0.3333, 0.1667, 0.4405], ["N", 0.5, 0.5, 0.4405], ["N", 0.6667, 0.8333, 0.4405], ["N", 0.5, 0.0, 0.4405], ["N", 0.6667, 0.3333, 0.4405], ["N", 0.8333, 0.6667, 0.4405], ["N", 0.8333, 0.1667, 0.4405], ["Ga", 0.0, 0.5, 0.3965], ["Ga", 0.1667, 0.8333, 0.3965], ["Ga", 0.0, 0.0, 0.3965], ["Ga", 0.1667, 0.3333, 0.3965], ["Ga", 0.3333, 0.6667, 0.3965], ["Ga", 0.3333, 0.1667, 0.3965], ["Ga", 0.5, 0.5, 0.3965], ["Ga", 0.6667, 0.8333, 0.3965], ["Ga", 0.5, 0.0, 0.3965], ["Ga", 0.6667, 0.3333, 0.3965], ["Ga", 0.8333, 0.6667, 0.3965], ["Ga", 0.8333, 0.1667, 0.3965], ["N", 0.1667, 0.6667, 0.3822], ["N", 0.3333, 1.0, 0.3822], ["N", 0.1667, 0.1667, 0.3822], ["N", 0.3333, 0.5, 0.3822], ["N", 0.5, 0.8333, 0.3822], ["N", 0.5, 0.3333, 0.3822], ["N", 0.6667, 0.6667, 0.3822], ["N", 0.8333, 1.0, 0.3822], ["N", 0.6667, 0.1667, 0.3822], ["N", 0.8333, 0.5, 0.3822], ["N", 0.0, 0.8333, 0.3822], ["N", 1.0, 0.3333, 0.3822], ["H", 0.3333, 1.0, 0.3593], ["H", 0.1667, 0.1667, 0.3593], ["H", 0.3333, 0.5, 0.3593], ["H", 0.5, 0.8333, 0.3593], ["H", 0.6667, 0.6667, 0.3593], ["H", 0.6667, 0.1667, 0.3593], ["H", 0.8333, 0.5, 0.3593], ["H", 0.0, 0.8333, 0.3593], ["H", 1.0, 0.3333, 0.3593], ["Ga", 0.9955, 0.5008, 0.9993], ["Ga", 0.1656, 0.8343, 0.001], ["Ga", 0.9947, 0.9972, 0.9997], ["Ga", 0.1646, 0.3344, 0.9989], ["Ga", 0.3335, 0.668, 0.002], ["Ga", 0.333, 0.1686, 0.9998], ["Ga", 0.4941, 0.5015, 0.0002], ["Ga", 0.6648, 0.8327, 0.9996], ["Ga", 0.4959, 0.996, 0.9998], ["Ga", 0.6647, 0.3313, 0.9988], ["Ga", 0.8292, 0.6648, 0.9995], ["Ga", 0.8317, 0.166, 0.0006], ["N", 0.1632, 0.6657, 0.0142], ["N", 0.331, 0.002, 0.0146], ["N", 0.1638, 0.1663, 0.013], ["N", 0.3288, 0.4987, 0.0154], ["N", 0.5006, 0.833, 0.0152], ["N", 0.5005, 0.3366, 0.0136], ["N", 0.6641, 0.6658, 0.0141], ["N", 0.8305, 0.9988, 0.015], ["N", 0.6629, 0.1652, 0.0136], ["N", 0.8283, 0.4981, 0.0142], ["N", 0.9966, 0.8306, 0.0144], ["N", 0.9983, 0.3352, 0.0135], ["Ga", 0.1659, 0.6663, 0.0582], ["Ga", 0.3333, 0.0005, 0.0583], ["Ga", 0.1663, 0.1667, 0.0576], ["Ga", 0.3328, 0.4995, 0.0586], ["Ga", 0.5008, 0.8336, 0.0585], ["Ga", 0.5007, 0.3341, 0.0578], ["Ga", 0.6666, 0.6668, 0.058], ["Ga", 0.8329, 0.9995, 0.0583], ["Ga", 0.6661, 0.1666, 0.0578], ["Ga", 0.8325, 0.4998, 0.058], ["Ga", 0.9994, 0.8329, 0.0581], ["Ga", 0.0002, 0.3339, 0.0578], ["N", 0.0, 0.5, 0.0727], ["N", 0.1667, 0.8333, 0.0727], ["N", 0.0, 0.0, 0.0727], ["N", 0.1667, 0.3333, 0.0727], ["N", 0.3333, 0.6667, 0.0727], ["N", 0.3333, 0.1667, 0.0727], ["N", 0.5, 0.5, 0.0727], ["N", 0.6667, 0.8333, 0.0727], ["N", 0.5, 0.0, 0.0727], ["N", 0.6667, 0.3333, 0.0727], ["N", 0.8333, 0.6667, 0.0727], ["N", 0.8333, 0.1667, 0.0727], ["Ga", 0.0, 0.5, 0.1166], ["Ga", 0.1667, 0.8333, 0.1166], ["Ga", 0.0, 0.0, 0.1166], ["Ga", 0.1667, 0.3333, 0.1166], ["Ga", 0.3333, 0.6667, 0.1166], ["Ga", 0.3333, 0.1667, 0.1166], ["Ga", 0.5, 0.5, 0.1166], ["Ga", 0.6667, 0.8333, 0.1166], ["Ga", 0.5, 0.0, 0.1166], ["Ga", 0.6667, 0.3333, 0.1166], ["Ga", 0.8333, 0.6667, 0.1166], ["Ga", 0.8333, 0.1667, 0.1166], ["N", 0.1667, 0.6667, 0.1309], ["N", 0.3333, 1.0, 0.1309], ["N", 0.1667, 0.1667, 0.1309], ["N", 0.3333, 0.5, 0.1309], ["N", 0.5, 0.8333, 0.1309], ["N", 0.5, 0.3333, 0.1309], ["N", 0.6667, 0.6667, 0.1309], ["N", 0.8333, 1.0, 0.1309], ["N", 0.6667, 0.1667, 0.1309], ["N", 0.8333, 0.5, 0.1309], ["N", 0.0, 0.8333, 0.1309], ["N", 1.0, 0.3333, 0.1309], ["Ga", 0.1667, 0.6667, 0.1749], ["Ga", 0.3333, 1.0, 0.1749], ["Ga", 0.1667, 0.1667, 0.1749], ["Ga", 0.3333, 0.5, 0.1749], ["Ga", 0.5, 0.8333, 0.1749], ["Ga", 0.5, 0.3333, 0.1749], ["Ga", 0.6667, 0.6667, 0.1749], ["Ga", 0.8333, 1.0, 0.1749], ["Ga", 0.6667, 0.1667, 0.1749], ["Ga", 0.8333, 0.5, 0.1749], ["Ga", 0.0, 0.8333, 0.1749], ["Ga", 1.0, 0.3333, 0.1749], ["N", 0.0, 0.5, 0.1892], ["N", 0.1667, 0.8333, 0.1892], ["N", 0.0, 0.0, 0.1892], ["N", 0.1667, 0.3333, 0.1892], ["N", 0.3333, 0.6667, 0.1892], ["N", 0.3333, 0.1667, 0.1892], ["N", 0.5, 0.5, 0.1892], ["N", 0.6667, 0.8333, 0.1892], ["N", 0.5, 0.0, 0.1892], ["N", 0.6667, 0.3333, 0.1892], ["N", 0.8333, 0.6667, 0.1892], ["N", 0.8333, 0.1667, 0.1892], ["Ga", 0.0, 0.5, 0.2332], ["Ga", 0.1667, 0.8333, 0.2332], ["Ga", 0.0, 0.0, 0.2332], ["Ga", 0.1667, 0.3333, 0.2332], ["Ga", 0.3333, 0.6667, 0.2332], ["Ga", 0.3333, 0.1667, 0.2332], ["Ga", 0.5, 0.5, 0.2332], ["Ga", 0.6667, 0.8333, 0.2332], ["Ga", 0.5, 0.0, 0.2332], ["Ga", 0.6667, 0.3333, 0.2332], ["Ga", 0.8333, 0.6667, 0.2332], ["Ga", 0.8333, 0.1667, 0.2332], ["N", 0.1667, 0.6667, 0.2475], ["N", 0.3333, 1.0, 0.2475], ["N", 0.1667, 0.1667, 0.2475], ["N", 0.3333, 0.5, 0.2475], ["N", 0.5, 0.8333, 0.2475], ["N", 0.5, 0.3333, 0.2475], ["N", 0.6667, 0.6667, 0.2475], ["N", 0.8333, 1.0, 0.2475], ["N", 0.6667, 0.1667, 0.2475], ["N", 0.8333, 0.5, 0.2475], ["N", 0.0, 0.8333, 0.2475], ["N", 1.0, 0.3333, 0.2475], ["H", 0.3333, 1.0, 0.2704], ["H", 0.1667, 0.1667, 0.2704], ["H", 0.3333, 0.5, 0.2704], ["H", 0.5, 0.8333, 0.2704], ["H", 0.6667, 0.6667, 0.2704], ["H", 0.6667, 0.1667, 0.2704], ["H", 0.8333, 0.5, 0.2704], ["H", 0.0, 0.8333, 0.2704], ["H", 1.0, 0.3333, 0.2704], ["N", 0.9207, 0.4334, 0.8953], ["Zr", 0.9992, 0.3155, 0.7461], ["Zr", 0.8424, 0.4967, 0.7578], ["O", 0.1858, 0.3656, 0.9579], ["Zr", 0.3637, 0.6617, 0.873], ["O", 0.1565, 0.4845, 0.7218], ["Nb", 0.7871, 0.0056, 0.9323], ["N", 0.998, 0.3065, 0.8384], ["O", 0.1991, 0.3279, 0.6712], ["O", 0.0413, 0.8478, 0.8508], ["N", 0.466, 0.5989, 0.9033], ["O", 0.6906, 0.313, 0.782], ["O", 0.4055, 0.0568, 0.912], ["Nb", 0.3152, 0.9889, 0.6956], ["Zr", 0.5586, 0.0558, 0.8776], ["O", 0.5534, 0.9089, 0.7745], ["N", 0.6678, 0.3344, 0.6714], ["N", 0.3164, 0.5022, 0.8359], ["Nb", 0.4953, 0.2585, 0.9273], ["N", 0.6747, 0.0156, 0.7191], ["O", 0.9047, 0.6552, 0.9052], ["Zr", 0.6575, 0.9314, 0.8142], ["N", 0.8362, 0.1529, 0.784], ["Nb", 0.9982, 0.3134, 0.8837], ["N", 0.6345, 0.4656, 0.9145], ["N", 0.3071, 0.1339, 0.6724], ["O", 0.6685, 0.8469, 0.6717], ["O", 0.4983, 0.4877, 0.6709], ["O", 0.1644, 0.8503, 0.783], ["Zr", 0.9929, 0.146, 0.8084], ["O", 0.9797, 0.4479, 0.7801], ["O", 0.3116, 0.1711, 0.7923], ["Zr", 0.494, 0.195, 0.8152], ["O", 0.8062, 0.8393, 0.9075], ["O", 0.6256, 0.2561, 0.8925], ["O", 0.8419, 0.6643, 0.7736], ["O", 0.0817, 0.0053, 0.9048], ["Zr", 0.9318, 0.9679, 0.8738], ["O", 0.2759, 0.6594, 0.7865], ["Nb", 0.8305, 0.4753, 0.9282], ["O", 0.1637, 0.8269, 0.901], ["N", 0.1928, 0.8296, 0.673], ["Nb", 0.1767, 0.1557, 0.6998], ["O", 0.1402, 0.3223, 0.7813], ["O", 0.2363, 0.6278, 0.9116], ["O", 0.8245, 0.3139, 0.731], ["O", 0.3285, 0.6707, 0.9604], ["O", 0.6833, 0.5027, 0.7299], ["O", 0.8021, 0.6385, 0.6696], ["Zr", 0.3319, 0.4881, 0.7009], ["O", 0.8153, 0.1547, 0.6706], ["Zr", 0.1297, 0.6436, 0.6991], ["Zr", 0.2516, 0.03, 0.8831], ["Zr", 0.5098, 0.8214, 0.7012], ["N", 0.1949, 0.392, 0.8928], ["Zr", 0.0215, 0.6541, 0.869], ["O", 0.4606, 0.9593, 0.9604], ["O", 0.5333, 0.7719, 0.8419], ["N", 0.9195, 0.1254, 0.8953], ["O", 0.6753, 0.351, 0.839], ["O", 0.8311, 0.1485, 0.9598], ["O", 0.4774, 0.5299, 0.9592], ["O", 0.9578, 0.5025, 0.9583], ["Nb", 0.659, 0.486, 0.6878], ["O", 0.9714, 0.9678, 0.9591], ["O", 0.0047, 0.1624, 0.7216], ["N", 0.172, 0.0014, 0.7223], ["Zr", 0.3237, 0.3305, 0.7708], ["Zr", 0.8381, 0.9882, 0.7008], ["O", 0.3349, 0.8283, 0.7241], ["Zr", 0.1444, 0.5241, 0.8166], ["Nb", 0.5932, 0.4105, 0.8696], ["Zr", 0.5323, 0.5872, 0.8236], ["O", 0.6586, 0.7526, 0.7939], ["O", 0.0053, 0.6564, 0.7314], ["Zr", 0.1672, 0.979, 0.8164], ["O", 0.6714, 0.8282, 0.9575], ["N", 0.3514, 0.0403, 0.8426], ["Nb", 0.6538, 0.1544, 0.6905], ["O", 0.669, 0.3259, 0.9556], ["N", 0.4526, 0.3641, 0.837], ["O", 0.8219, 0.6602, 0.957], ["N", 0.4985, 0.0014, 0.6714], ["O", 0.0035, 0.0287, 0.6714], ["N", 0.5009, 0.6565, 0.7234], ["N", 0.1395, 0.1359, 0.8465], ["Zr", 0.6383, 0.6519, 0.9291], ["O", 0.1962, 0.6642, 0.8506], ["O", 0.0087, 0.5175, 0.6697], ["Zr", 0.322, 0.8331, 0.9316], ["Zr", 0.0019, 0.8508, 0.7518], ["O", 0.5282, 0.1458, 0.7222], ["Zr", 0.3402, 0.8445, 0.7699], ["Zr", 0.0032, 0.8352, 0.9345], ["O", 0.3335, 0.6591, 0.6737], ["Zr", 0.6624, 0.6794, 0.753], ["O", 0.4555, 0.0601, 0.7792], ["O", 0.9505, 0.5269, 0.832], ["O", 0.4106, 0.855, 0.8866], ["Zr", 0.8192, 0.3085, 0.8188], ["O", 0.159, 0.832, 0.9588], ["O", 0.5061, 0.4955, 0.7801], ["Nb", 0.3065, 0.5178, 0.9336], ["O", 0.8453, 0.979, 0.8334], ["N", 0.3067, 0.3171, 0.7257], ["N", 0.6421, 0.1009, 0.8324], ["N", 0.3829, 0.2704, 0.8919], ["Nb", 0.2766, 0.3227, 0.8614], ["N", 0.8336, 0.8435, 0.7308], ["O", 0.6741, 0.5987, 0.8552], ["Zr", 0.647, 0.1198, 0.7584], ["N", 0.6575, 0.0081, 0.9088], ["O", 0.0278, 0.9959, 0.7859], ["O", 0.371, 0.2046, 0.959]]}, "structure_after_r2scan": {"lattice_angstrom": [[9.567, 5.524, 0.0], [-9.567, 5.524, 0.0], [0.0, 0.0, 44.558]], "sites_fractional": [["Ga", 0.0012, 0.4999, 0.6294], ["Ga", 0.1699, 0.8324, 0.6308], ["Ga", 0.0038, 0.0035, 0.6302], ["Ga", 0.1698, 0.3313, 0.6307], ["Ga", 0.3333, 0.6665, 0.6305], ["Ga", 0.3339, 0.1647, 0.6301], ["Ga", 0.4995, 0.4987, 0.6282], ["Ga", 0.6694, 0.8349, 0.63], ["Ga", 0.5, 0.9991, 0.6288], ["Ga", 0.6696, 0.3335, 0.6285], ["Ga", 0.8353, 0.6663, 0.6284], ["Ga", 0.8358, 0.1667, 0.6296], ["N", 0.1692, 0.6666, 0.6152], ["N", 0.3339, 0.9993, 0.6147], ["N", 0.1692, 0.1668, 0.615], ["N", 0.3341, 0.501, 0.6158], ["N", 0.5006, 0.8315, 0.6158], ["N", 0.5003, 0.3321, 0.6152], ["N", 0.6673, 0.6673, 0.6154], ["N", 0.8357, 0.9999, 0.6154], ["N", 0.6687, 0.1665, 0.6147], ["N", 0.8358, 0.5005, 0.6144], ["N", 0.0027, 0.8347, 0.6166], ["N", 0.0036, 0.333, 0.6162], ["Ga", 0.1674, 0.6671, 0.5716], ["Ga", 0.3332, 0.9999, 0.5714], ["Ga", 0.1671, 0.1668, 0.5715], ["Ga", 0.3329, 0.5002, 0.5716], ["Ga", 0.4998, 0.8328, 0.5717], ["Ga", 0.4996, 0.3325, 0.5713], ["Ga", 0.6667, 0.6671, 0.5714], ["Ga", 0.8338, 0.0001, 0.5716], ["Ga", 0.667, 0.1666, 0.5712], ["Ga", 0.8339, 0.5, 0.571], ["Ga", 0.0011, 0.8341, 0.572], ["Ga", 0.0008, 0.3333, 0.5719], ["N", 0.0, 0.5, 0.557], ["N", 0.1667, 0.8333, 0.557], ["N", 0.0, 0.0, 0.557], ["N", 0.1667, 0.3333, 0.557], ["N", 0.3333, 0.6667, 0.557], ["N", 0.3333, 0.1667, 0.557], ["N", 0.5, 0.5, 0.557], ["N", 0.6667, 0.8333, 0.557], ["N", 0.5, 0.0, 0.557], ["N", 0.6667, 0.3333, 0.557], ["N", 0.8333, 0.6667, 0.557], ["N", 0.8333, 0.1667, 0.557], ["Ga", 0.0, 0.5, 0.5131], ["Ga", 0.1667, 0.8333, 0.5131], ["Ga", 0.0, 0.0, 0.5131], ["Ga", 0.1667, 0.3333, 0.5131], ["Ga", 0.3333, 0.6667, 0.5131], ["Ga", 0.3333, 0.1667, 0.5131], ["Ga", 0.5, 0.5, 0.5131], ["Ga", 0.6667, 0.8333, 0.5131], ["Ga", 0.5, 0.0, 0.5131], ["Ga", 0.6667, 0.3333, 0.5131], ["Ga", 0.8333, 0.6667, 0.5131], ["Ga", 0.8333, 0.1667, 0.5131], ["N", 0.1667, 0.6667, 0.4987], ["N", 0.3333, 1.0, 0.4987], ["N", 0.1667, 0.1667, 0.4987], ["N", 0.3333, 0.5, 0.4987], ["N", 0.5, 0.8333, 0.4987], ["N", 0.5, 0.3333, 0.4987], ["N", 0.6667, 0.6667, 0.4987], ["N", 0.8333, 1.0, 0.4987], ["N", 0.6667, 0.1667, 0.4987], ["N", 0.8333, 0.5, 0.4987], ["N", 0.0, 0.8333, 0.4987], ["N", 1.0, 0.3333, 0.4987], ["Ga", 0.1667, 0.6667, 0.4548], ["Ga", 0.3333, 1.0, 0.4548], ["Ga", 0.1667, 0.1667, 0.4548], ["Ga", 0.3333, 0.5, 0.4548], ["Ga", 0.5, 0.8333, 0.4548], ["Ga", 0.5, 0.3333, 0.4548], ["Ga", 0.6667, 0.6667, 0.4548], ["Ga", 0.8333, 1.0, 0.4548], ["Ga", 0.6667, 0.1667, 0.4548], ["Ga", 0.8333, 0.5, 0.4548], ["Ga", 0.0, 0.8333, 0.4548], ["Ga", 1.0, 0.3333, 0.4548], ["N", 0.0, 0.5, 0.4405], ["N", 0.1667, 0.8333, 0.4405], ["N", 0.0, 0.0, 0.4405], ["N", 0.1667, 0.3333, 0.4405], ["N", 0.3333, 0.6667, 0.4405], ["N", 0.3333, 0.1667, 0.4405], ["N", 0.5, 0.5, 0.4405], ["N", 0.6667, 0.8333, 0.4405], ["N", 0.5, 0.0, 0.4405], ["N", 0.6667, 0.3333, 0.4405], ["N", 0.8333, 0.6667, 0.4405], ["N", 0.8333, 0.1667, 0.4405], ["Ga", 0.0, 0.5, 0.3965], ["Ga", 0.1667, 0.8333, 0.3965], ["Ga", 0.0, 0.0, 0.3965], ["Ga", 0.1667, 0.3333, 0.3965], ["Ga", 0.3333, 0.6667, 0.3965], ["Ga", 0.3333, 0.1667, 0.3965], ["Ga", 0.5, 0.5, 0.3965], ["Ga", 0.6667, 0.8333, 0.3965], ["Ga", 0.5, 0.0, 0.3965], ["Ga", 0.6667, 0.3333, 0.3965], ["Ga", 0.8333, 0.6667, 0.3965], ["Ga", 0.8333, 0.1667, 0.3965], ["N", 0.1667, 0.6667, 0.3822], ["N", 0.3333, 1.0, 0.3822], ["N", 0.1667, 0.1667, 0.3822], ["N", 0.3333, 0.5, 0.3822], ["N", 0.5, 0.8333, 0.3822], ["N", 0.5, 0.3333, 0.3822], ["N", 0.6667, 0.6667, 0.3822], ["N", 0.8333, 1.0, 0.3822], ["N", 0.6667, 0.1667, 0.3822], ["N", 0.8333, 0.5, 0.3822], ["N", 0.0, 0.8333, 0.3822], ["N", 1.0, 0.3333, 0.3822], ["H", 0.3333, 1.0, 0.3593], ["H", 0.1667, 0.1667, 0.3593], ["H", 0.3333, 0.5, 0.3593], ["H", 0.5, 0.8333, 0.3593], ["H", 0.6667, 0.6667, 0.3593], ["H", 0.6667, 0.1667, 0.3593], ["H", 0.8333, 0.5, 0.3593], ["H", 0.0, 0.8333, 0.3593], ["H", 1.0, 0.3333, 0.3593], ["Ga", 0.9947, 0.5, 0.9986], ["Ga", 0.1673, 0.8348, 0.0011], ["Ga", 0.9971, 0.9981, 0.9995], ["Ga", 0.1668, 0.3362, 0.9989], ["Ga", 0.3343, 0.6682, 0.002], ["Ga", 0.3344, 0.1695, 0.0], ["Ga", 0.4961, 0.5031, 0.0005], ["Ga", 0.667, 0.834, 0.9999], ["Ga", 0.4977, 0.9973, 0.9999], ["Ga", 0.6657, 0.3329, 0.9995], ["Ga", 0.8313, 0.6665, 0.9996], ["Ga", 0.8331, 0.1667, 0.0009], ["N", 0.1632, 0.6649, 0.014], ["N", 0.3326, 0.0027, 0.0147], ["N", 0.1654, 0.1678, 0.013], ["N", 0.3306, 0.4999, 0.0155], ["N", 0.5019, 0.8336, 0.0152], ["N", 0.5012, 0.3375, 0.014], ["N", 0.6661, 0.6672, 0.0143], ["N", 0.8329, 0.9998, 0.0149], ["N", 0.6647, 0.1663, 0.0139], ["N", 0.8301, 0.4996, 0.0142], ["N", 0.9989, 0.832, 0.0145], ["N", 0.9999, 0.3361, 0.0134], ["Ga", 0.1656, 0.6659, 0.058], ["Ga", 0.3334, 0.0005, 0.0582], ["Ga", 0.1663, 0.1669, 0.0575], ["Ga", 0.3329, 0.4997, 0.0586], ["Ga", 0.5009, 0.8337, 0.0585], ["Ga", 0.5006, 0.3343, 0.058], ["Ga", 0.6668, 0.6669, 0.058], ["Ga", 0.8332, 0.9996, 0.0583], ["Ga", 0.6662, 0.1665, 0.0579], ["Ga", 0.8329, 0.5001, 0.0579], ["Ga", 0.9995, 0.8331, 0.0581], ["Ga", 0.0005, 0.3343, 0.0576], ["N", 0.0, 0.5, 0.0727], ["N", 0.1667, 0.8333, 0.0727], ["N", 0.0, 0.0, 0.0727], ["N", 0.1667, 0.3333, 0.0727], ["N", 0.3333, 0.6667, 0.0727], ["N", 0.3333, 0.1667, 0.0727], ["N", 0.5, 0.5, 0.0727], ["N", 0.6667, 0.8333, 0.0727], ["N", 0.5, 0.0, 0.0727], ["N", 0.6667, 0.3333, 0.0727], ["N", 0.8333, 0.6667, 0.0727], ["N", 0.8333, 0.1667, 0.0727], ["Ga", 0.0, 0.5, 0.1166], ["Ga", 0.1667, 0.8333, 0.1166], ["Ga", 0.0, 0.0, 0.1166], ["Ga", 0.1667, 0.3333, 0.1166], ["Ga", 0.3333, 0.6667, 0.1166], ["Ga", 0.3333, 0.1667, 0.1166], ["Ga", 0.5, 0.5, 0.1166], ["Ga", 0.6667, 0.8333, 0.1166], ["Ga", 0.5, 0.0, 0.1166], ["Ga", 0.6667, 0.3333, 0.1166], ["Ga", 0.8333, 0.6667, 0.1166], ["Ga", 0.8333, 0.1667, 0.1166], ["N", 0.1667, 0.6667, 0.1309], ["N", 0.3333, 1.0, 0.1309], ["N", 0.1667, 0.1667, 0.1309], ["N", 0.3333, 0.5, 0.1309], ["N", 0.5, 0.8333, 0.1309], ["N", 0.5, 0.3333, 0.1309], ["N", 0.6667, 0.6667, 0.1309], ["N", 0.8333, 1.0, 0.1309], ["N", 0.6667, 0.1667, 0.1309], ["N", 0.8333, 0.5, 0.1309], ["N", 0.0, 0.8333, 0.1309], ["N", 1.0, 0.3333, 0.1309], ["Ga", 0.1667, 0.6667, 0.1749], ["Ga", 0.3333, 1.0, 0.1749], ["Ga", 0.1667, 0.1667, 0.1749], ["Ga", 0.3333, 0.5, 0.1749], ["Ga", 0.5, 0.8333, 0.1749], ["Ga", 0.5, 0.3333, 0.1749], ["Ga", 0.6667, 0.6667, 0.1749], ["Ga", 0.8333, 1.0, 0.1749], ["Ga", 0.6667, 0.1667, 0.1749], ["Ga", 0.8333, 0.5, 0.1749], ["Ga", 0.0, 0.8333, 0.1749], ["Ga", 1.0, 0.3333, 0.1749], ["N", 0.0, 0.5, 0.1892], ["N", 0.1667, 0.8333, 0.1892], ["N", 0.0, 0.0, 0.1892], ["N", 0.1667, 0.3333, 0.1892], ["N", 0.3333, 0.6667, 0.1892], ["N", 0.3333, 0.1667, 0.1892], ["N", 0.5, 0.5, 0.1892], ["N", 0.6667, 0.8333, 0.1892], ["N", 0.5, 0.0, 0.1892], ["N", 0.6667, 0.3333, 0.1892], ["N", 0.8333, 0.6667, 0.1892], ["N", 0.8333, 0.1667, 0.1892], ["Ga", 0.0, 0.5, 0.2332], ["Ga", 0.1667, 0.8333, 0.2332], ["Ga", 0.0, 0.0, 0.2332], ["Ga", 0.1667, 0.3333, 0.2332], ["Ga", 0.3333, 0.6667, 0.2332], ["Ga", 0.3333, 0.1667, 0.2332], ["Ga", 0.5, 0.5, 0.2332], ["Ga", 0.6667, 0.8333, 0.2332], ["Ga", 0.5, 0.0, 0.2332], ["Ga", 0.6667, 0.3333, 0.2332], ["Ga", 0.8333, 0.6667, 0.2332], ["Ga", 0.8333, 0.1667, 0.2332], ["N", 0.1667, 0.6667, 0.2475], ["N", 0.3333, 1.0, 0.2475], ["N", 0.1667, 0.1667, 0.2475], ["N", 0.3333, 0.5, 0.2475], ["N", 0.5, 0.8333, 0.2475], ["N", 0.5, 0.3333, 0.2475], ["N", 0.6667, 0.6667, 0.2475], ["N", 0.8333, 1.0, 0.2475], ["N", 0.6667, 0.1667, 0.2475], ["N", 0.8333, 0.5, 0.2475], ["N", 0.0, 0.8333, 0.2475], ["N", 1.0, 0.3333, 0.2475], ["H", 0.3333, 1.0, 0.2704], ["H", 0.1667, 0.1667, 0.2704], ["H", 0.3333, 0.5, 0.2704], ["H", 0.5, 0.8333, 0.2704], ["H", 0.6667, 0.6667, 0.2704], ["H", 0.6667, 0.1667, 0.2704], ["H", 0.8333, 0.5, 0.2704], ["H", 0.0, 0.8333, 0.2704], ["H", 1.0, 0.3333, 0.2704], ["N", 0.9389, 0.4325, 0.8946], ["Zr", 0.0117, 0.3215, 0.7465], ["Zr", 0.8522, 0.4995, 0.7584], ["O", 0.1921, 0.372, 0.9581], ["Zr", 0.3787, 0.6702, 0.8727], ["O", 0.1656, 0.4912, 0.7222], ["Nb", 0.8005, 0.0087, 0.9329], ["N", 0.0111, 0.3096, 0.8383], ["O", 0.2044, 0.3318, 0.6713], ["O", 0.058, 0.8534, 0.8515], ["N", 0.4775, 0.6093, 0.9043], ["O", 0.7031, 0.319, 0.7837], ["O", 0.4174, 0.0629, 0.9117], ["Nb", 0.3168, 0.99, 0.6952], ["Zr", 0.5762, 0.064, 0.8797], ["O", 0.5645, 0.9143, 0.7752], ["N", 0.6727, 0.3386, 0.6717], ["N", 0.3312, 0.5071, 0.8359], ["Nb", 0.4988, 0.2587, 0.9285], ["N", 0.6788, 0.0173, 0.7192], ["O", 0.91, 0.6445, 0.9056], ["Zr", 0.6692, 0.9344, 0.8147], ["N", 0.8468, 0.1569, 0.7846], ["Nb", 0.0142, 0.3142, 0.8832], ["N", 0.6397, 0.4685, 0.9153], ["N", 0.3145, 0.139, 0.6726], ["O", 0.6741, 0.8496, 0.6717], ["O", 0.5039, 0.4913, 0.671], ["O", 0.1759, 0.8551, 0.7826], ["Zr", 0.0038, 0.1478, 0.8084], ["O", 0.9925, 0.454, 0.7801], ["O", 0.3222, 0.1767, 0.7925], ["Zr", 0.5053, 0.2003, 0.8156], ["O", 0.8204, 0.8386, 0.9078], ["O", 0.6554, 0.2705, 0.8983], ["O", 0.852, 0.6688, 0.7737], ["O", 0.0928, 0.0053, 0.905], ["Zr", 0.9436, 0.972, 0.8742], ["O", 0.2899, 0.6688, 0.7878], ["Nb", 0.8275, 0.4583, 0.9261], ["O", 0.1697, 0.8258, 0.9017], ["N", 0.1937, 0.8313, 0.673], ["Nb", 0.1825, 0.1594, 0.7001], ["O", 0.1513, 0.3271, 0.7816], ["O", 0.2473, 0.632, 0.9112], ["O", 0.8355, 0.3184, 0.7322], ["O", 0.3335, 0.6741, 0.9606], ["O", 0.6927, 0.5076, 0.73], ["O", 0.8075, 0.6431, 0.6699], ["Zr", 0.3387, 0.4914, 0.7011], ["O", 0.82, 0.1591, 0.6709], ["Zr", 0.1351, 0.6457, 0.6992], ["Zr", 0.2599, 0.028, 0.8826], ["Zr", 0.5153, 0.8252, 0.701], ["N", 0.2117, 0.3947, 0.8928], ["Zr", 0.0314, 0.6535, 0.8696], ["O", 0.4651, 0.9628, 0.9606], ["O", 0.55, 0.7751, 0.8427], ["N", 0.9346, 0.1277, 0.8965], ["O", 0.6829, 0.3439, 0.8424], ["O", 0.8347, 0.1492, 0.9602], ["O", 0.4843, 0.5331, 0.9596], ["O", 0.9515, 0.4908, 0.9575], ["Nb", 0.6646, 0.4909, 0.6882], ["O", 0.98, 0.9697, 0.9589], ["O", 0.01, 0.1643, 0.7218], ["N", 0.1834, 0.009, 0.7225], ["Zr", 0.3355, 0.3359, 0.7711], ["Zr", 0.844, 0.9906, 0.7012], ["O", 0.3403, 0.8317, 0.7238], ["Zr", 0.1558, 0.5268, 0.8165], ["Nb", 0.6035, 0.4144, 0.8707], ["Zr", 0.5467, 0.591, 0.8237], ["O", 0.67, 0.7564, 0.7938], ["O", 0.0137, 0.6597, 0.7317], ["Zr", 0.1789, 0.9821, 0.8162], ["O", 0.6812, 0.8318, 0.9581], ["N", 0.3622, 0.044, 0.8421], ["Nb", 0.658, 0.1582, 0.6908], ["O", 0.665, 0.3248, 0.9571], ["N", 0.4664, 0.3688, 0.8371], ["O", 0.8278, 0.6667, 0.9576], ["N", 0.5025, 0.0056, 0.6717], ["O", 0.0078, 0.0313, 0.6715], ["N", 0.5073, 0.6603, 0.7235], ["N", 0.1503, 0.1376, 0.847], ["Zr", 0.6479, 0.6562, 0.93], ["O", 0.2048, 0.6612, 0.8514], ["O", 0.0128, 0.5185, 0.67], ["Zr", 0.3284, 0.8338, 0.9318], ["Zr", 0.0094, 0.851, 0.7523], ["O", 0.5427, 0.1565, 0.7231], ["Zr", 0.3521, 0.8504, 0.7698], ["Zr", 0.0079, 0.8326, 0.9341], ["O", 0.3385, 0.6622, 0.6737], ["Zr", 0.6697, 0.682, 0.753], ["O", 0.4681, 0.0662, 0.7796], ["O", 0.9596, 0.5288, 0.8322], ["O", 0.4205, 0.8635, 0.8862], ["Zr", 0.8301, 0.311, 0.82], ["O", 0.1627, 0.8303, 0.9592], ["O", 0.5192, 0.4984, 0.78], ["Nb", 0.3147, 0.5219, 0.9334], ["O", 0.8574, 0.9829, 0.8337], ["N", 0.3107, 0.3201, 0.7258], ["N", 0.657, 0.1034, 0.8344], ["N", 0.3955, 0.2743, 0.8918], ["Nb", 0.2891, 0.3248, 0.861], ["N", 0.8422, 0.8471, 0.7312], ["O", 0.6851, 0.6008, 0.8562], ["Zr", 0.6587, 0.1244, 0.7589], ["N", 0.6681, 0.0023, 0.909], ["O", 0.0381, 0.9976, 0.7858], ["O", 0.3703, 0.2028, 0.9592]]}, "definitions": "The barrier for holes is the channel's valence edge less the insulator's, and that for electrons is the insulator's conduction edge less the channel's. By our own rule, the glass's valence edge passes over one filled level for every 20 anions, which in oxides usually puts it 0.2 to 0.7 eV under the highest, and with nitrogen can put it further. Its conduction edge passes over up to as many empty levels that are spread over fewer than ten atoms.", "run_times": ["r²SCAN and HSE06 on the channel's crystal (4 atoms): 11 s on 16 vCPUs (Intel Xeon).", "melt, quench and vibrations of the glass with PET-MAD, 6 runs (106 atoms): 2,060 to 2,138 s each on 4 vCPUs (AMD EPYC).", "r²SCAN relaxation of the glass in the DFT code, 6 runs (106 atoms): 208 to 1,317 s each on 16 vCPUs (AMD EPYC, Intel Xeon).", "levels of the glass in the DFT code, once with HSE06 and twice with dielectric-dependent PBE0, 6 runs (106 atoms): 224 to 548 s each on 16 vCPUs (AMD EPYC, Intel Xeon).", "melt and quench of the insulator on the channel with PET-MAD, 10 runs (282 atoms): 804 to 4,902 s each on 16 vCPUs (AMD EPYC, Intel Xeon).", "r²SCAN relaxation of the stack in the DFT code, 10 runs (372 atoms): 302 to 937 s each on 16 vCPUs (AMD EPYC, Intel Xeon)."]}